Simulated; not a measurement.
{"formula": "Ba3SrAl8", "space_group": "R3m", "property": "optical response and colour of a metal", "method": {"name": "r²SCAN", "program": "dft", "known_error": "In our tests on 21 metals, its reflectance near 633 nm missed the measured one by 4 percentage points in the median, but by 19 to 28 in copper, TiN and AuAl₂, and in an earlier test by 38 in VN."}, "notes": ["The spectrum is that of independent particles, without local fields or spin–orbit coupling. The free electrons' damping isn't calculated, but taken as 0.1 eV. The transitions between bands are smeared by 0.1 eV, and their lifetimes, which would smooth peaks and dips, are left out.", "A reflectance is a flat surface's at normal incidence, and the colour is that of its mirror reflection in daylight. They and ε are means over polarisations. The film is free-standing and has that mean ε, and the sunlight is AM1.5G. The sphere is far smaller than the wavelength, and a value for a range is a mean over photon energy.", "The lowest plasmon is taken as the first energy at which ε₁ rises through zero with an ε₂ under 2, or under 5 if that zero is sharp. The strongest peak of energy loss can lie far higher. Over 8 eV ε₁ often grazes zero, so the plasmon can be many eV wide, and another zero could have counted. Its energy hasn't been tested against measurement."], "values": {"unscreened_plasma_energy_of_free_electrons_eV": 4.63, "least_unscreened_plasma_energy_over_polarisations_eV": 4.56, "polarisation_of_plasmon_and_onset": "none, as they are those of the mean ε", "lowest_plasmon_eV": 11.4, "interband_onset_eV": null, "reflectance_percent": {"450 nm": 58, "550 nm": 58, "633 nm": 63, "650 nm": 65}, "permittivity_at_633_nm": {"ε1": -8.8, "ε2": 18}, "interband_ε2": {"0.5 eV": 53, "0.75 eV": 54, "1 eV": 32, "1.25 eV": 28, "1.5 eV": 29, "2 eV": 17, "3 eV": 12, "5 eV": 4.6}, "plasmonic_quality_−ε1/ε2_at_633_nm": 0.49, "colour_CIELAB": {"L*": 81, "a*": 2, "b*": 0, "C*": 2}, "sunlight_absorbed_by_an_opaque_piece_percent": 36, "daylight_through_a_10_nm_film_percent": 25, "width_of_hyperbolic_range_eV": 0.0, "absorption_of_a_small_sphere_in_water_um2_per_um3": {"400 to 700 nm": 17, "700 to 1350 nm": 4.7}, "mean_interband_ε2_from_800_to_2500_nm": 38}, "structure": {"cell": {"a": 5.968, "c": 29.308}, "sites": [["Ba", "3a", 0, 0, 0], ["Ba", "3a", 0, 0, 0.125], ["Ba", "3a", 0, 0, 0.4996], ["Sr", "3a", 0, 0, 0.6249], ["Al", "3a", 0, 0, 0.3129], ["Al", "3a", 0, 0, 0.8117], ["Al", "9b", 0.1665, 0.8335, 0.8968], ["Al", "9b", 0.1668, 0.8332, 0.3946]], "relaxed_in": "r²SCAN", "starting_structure": "a calculated one from the Alexandria database"}, "ground_state": {"method": "r²SCAN", "program": "dft", "energy_above_hull_meV_per_atom": 55, "magnetic_order": "none"}, "notes_on_the_results": {"notes": ["The free electrons' plasma energy is 4.63 eV (4.7 across c and 4.6 along c). With the transitions between bands, the lowest plasmon lies at 11.40 eV, where the mean ε₁ rises through zero and ε₂, with the free electrons' part, is 0.27.", "The mean ε₂ of the transitions between bands is already over 1 at 0.3 eV, the lowest energy that is looked at, so no onset is given. A clear window, in which it stays under 1 just above the plasmon, is looked for only where the plasmon lies under 5 eV.", "The absorption of a small sphere of it in water has no strong, clear peak between 0.5 and 5 eV, but rises to 100 μm² per μm³ by 5 eV. The sphere's plasmon needs ε₁ near −3.5 and a small ε₂."]}, "run_times": {"this_property": ["r²SCAN single point with independent-particle optics (12 atoms, 242 k-points, 121-point k-mesh for the optics, 140 bands, k·p interpolation between the k-points): 1.9 min on 4 vCPUs (AMD EPYC)."]}}